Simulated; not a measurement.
{"formula": "MnTi2SbO8", "space_group": "Cmmm", "property": "magnetic ordering temperature, exchange couplings and magnons", "method": {"name": "r²SCAN+U (U = 1.7 eV on Mn and 1.4 eV on Ti) fit to collinear orders' energies, with a classical Monte Carlo", "program": "The DFT code and UppASD 6.0.2", "known_error": "On oxides and fluorides with a U it was mostly too low, and came within a quarter of the measured ordering temperature for 7 of 9 in our first test but only 1 of 11 in a second, where it gave 0.1 to 2 times the measured one, and it was far too high for a ferromagnetic iodide."}, "notes": ["The couplings are from the energies of collinear orders, with the relaxed crystal held. 10 runs were made, in cells of up to 24 atoms. The k-meshes have 32 to 36 points.", "They are fitted to E = −Σ J e·e over pairs of unit vectors, so a positive J favours parallel spins. There are 5 couplings, out to 8.9 Å, which take in those of longer bonds. The fit has no separate term for one bond within that reach, at 6.65 Å, so its coupling is either missing or taken in by others. They have as many terms as there are energies, so nothing tests the fit.", "The Curie–Weiss temperature is much rougher than an ordering temperature, and can have the wrong sign where couplings compete.", "A coupling's neighbours are the number of such pairs that an atom of its first site has, on average.", "With the same couplings, quantum spins S would have mean-field and Curie–Weiss temperatures (S + 1)/S times as large as these classical ones.", "With a U the couplings and magnons may still be too strong. Classical spins order too low, which can hide that in the temperature.", "The values leave out spin–orbit coupling.", "The remaining notes are on the crystal's structure and ground state.", "In our tests on oxides, the gap in r²SCAN with a U missed measured ones by 0.5 eV on average, and was about as often too wide as too narrow.", "r²SCAN+U can choose the wrong magnetic order, or give one to a crystal that really has none."], "caution": "Some of these results are doubtful; see the notes after them.", "values": {"neel_temperature_K": 9.1, "mean_field_temperature_K": 40, "curie_weiss_temperature_K": -45, "model_keeps_the_order": true, "magnon_bandwidth_meV": 5.2, "fastest_magnon_speed_km_per_s": 5.0, "mean_spins_with_what_they_induce_μB": {"Mn": 4.0}, "chief_couplings": [{"pair": "Mn–Mn", "distance_Å": 4.67, "neighbours": 4, "spins": "half opposed", "J_meV": -0.03}, {"pair": "Mn–Mn", "distance_Å": 5.97, "neighbours": 2, "spins": "opposed", "J_meV": -0.59}, {"pair": "Mn–Mn", "distance_Å": 6.55, "neighbours": 2, "spins": "opposed", "J_meV": -4.81}, {"pair": "Mn–Mn", "distance_Å": 7.58, "neighbours": 8, "spins": "half opposed", "J_meV": -0.02}, {"pair": "Mn–Mn", "distance_Å": 8.86, "neighbours": 4, "spins": "parallel", "J_meV": -0.13}]}, "structure": {"cell": {"a": 6.547, "b": 6.652, "c": 5.97}, "sites": [["Mn", "2a", 0, 0, 0], ["Ti", "4l", 0, 0.5, 0.2388], ["Sb", "2d", 0, 0, 0.5], ["O", "4i", 0, 0.3161, 0], ["O", "4j", 0, 0.3038, 0.5], ["O", "8o", 0.1946, 0, 0.2475]], "relaxed_in": "r²SCAN+U (U = 1.7 eV on Mn and 1.4 eV on Ti)", "starting_structure": "a calculated one from the Alexandria database"}, "ground_state": {"method": "r²SCAN+U", "program": "dft", "energy_above_hull_meV_per_atom": 7, "magnetic_order": "antiferromagnetic"}, "notes_on_the_results": {"notes": ["All of one atom's couplings add up to: Mn +10.3 meV. In such a sum each counts as positive where it favours this order. In the model, parallel spins lie 11 meV per spin above this order, with the structure held.", "In the model this order is stable against every small turn, so no spiral, canting or other order lies lower.", "In one direction its order has next to no stiffness, since its layers or chains are hardly coupled or since couplings cancel, and a lone layer or chain of such spins never quite orders. So the Monte Carlo's figure is only an estimate: the temperature at which the order spreads across the finite sample that was simulated, or across one of its layers. Whether and where the real crystal orders would depend on its anisotropy and on quantum fluctuations, which are left out.", "The magnons are from linear spin-wave theory without anisotropy. The long waves' speed in the slowest direction couldn't be settled."]}, "run_times": {"this_property": ["r²SCAN+U single point, 10 runs (24 atoms, spin-polarised): from 15 s (32 k-points) to 33 s (36 k-points) on 4 vCPUs (AMD EPYC), summing to 3.5 min.", "UppASD, classical Heisenberg Monte Carlo temperature scan with the model's ground state and spin waves (2 spins and 20 couplings per cell, supercells of some thousands of spins): 62 s on 16 vCPUs (AMD EPYC).", "Together these used 30 vCPU-minutes."]}}